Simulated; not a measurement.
{"formula": "LiCaCrF6", "space_group": "P312", "property": "refractive index and optical absorption", "method": {"name": "r²SCAN+U by independent particles, moved to HSE06's gap, without excitons, local fields, phonons or spin–orbit coupling", "program": "dft", "known_error": "We have no test on magnets, and in our tests on 54 other crystals with direct gaps over 1.2 eV, it missed the refractive index measured below the gap by 3% on average."}, "notes": ["In a magnet one shift for all transitions is crude, and those within an ion's own shell, which colour many such crystals, are missing.", "The onsets share the error of HSE06's gap. In our tests on 44 magnetic insulators of 3d metals, HSE06 missed the measured gap, mostly an edge of absorption, by 0.7 eV on average, and was usually too wide.", "The remaining notes are on the crystal's structure and ground state.", "In our tests on five chlorides and bromides, the gap in r²SCAN with a U was up to 1.5 eV too narrow. We have tested no fluoride, whose gap may be several eV too narrow.", "r²SCAN+U can choose the wrong magnetic order, or give one to a crystal that really has none."], "caution": "The crystal's structure or ground state is in some doubt; see the notes after the results.", "structure": {"cell": {"a": 5.082, "c": 4.899}, "sites": [["Li", "1a", 0, 0, 0], ["Ca", "1d", "1/3", "2/3", 0.5], ["Cr", "1e", "2/3", "1/3", 0], ["F", "6l", 0.3478, 0.0298, 0.2191]], "relaxed_in": "r²SCAN+U (U = 1 eV on Cr)", "starting_structure": "a calculated one from the Alexandria database"}, "values": {"refractive_index_at_long_wavelengths": 1.47, "electronic_permittivity": 2.17, "refractive_index_at_589_nm": 1.48, "birefringence_at_long_wavelengths": 0.006, "birefringence_at_589_nm": 0.006, "abbe_number": 80, "onset_of_direct_absorption_at_1_per_μm_eV": 6.14, "onset_above_band_gap_eV": 0.16, "onset_of_direct_absorption_at_10_per_μm_eV": 8.54, "direct_absorption_at_589_nm_per_μm": 0, "efficiency_of_an_ideal_solar_cell_0.5_μm_thick_by_direct_absorption_percent": 0.0}, "ground_state": {"method": "r²SCAN+U", "program": "dft", "energy_above_hull_meV_per_atom": 0, "magnetic_order": "ferromagnetic", "kind_of_order_is_decided_in_this_method": false}, "notes_on_the_results": {"notes": ["Every transition is moved up by 1.76 eV, which makes the least direct gap 6.00 eV, as in HSE06. That is also its band gap, to within 0.02 eV.", "The transition across r²SCAN+U's least direct gap, at L, is forbidden or nearly so: its Kane energy 2|p|²/m is under 0.01 eV. No transition at that point up to 3.0 eV higher has a mean Kane energy of 1 eV.", "The polarisations' onsets lie close together: their spread, from where one reaches 1 per μm to where all do, is 0.01 eV.", "Up to 13 eV, the mean ε₂, smoothed by 0.1 eV, has peaks of 2.0 at 9.3 eV, 3.5 at 10.0 eV and 1.6 at 11.3 eV.", "The remaining notes are on the crystal's structure and ground state.", "The magnetic order is undecided, since the lowest states are too close to rank with confidence.", "The gap depends on the order: in r²SCAN+U and on the same k-points, another state, with opposed spins and no net moment, has a gap that is 0.11 eV wider."]}, "run_times": {"this_property": ["HSE06 single point with band energies (9 atoms, 4×4×4 k-mesh, bands at 2 k-points, spin-polarised): 40 s on 16 vCPUs (Intel Xeon).", "r²SCAN+U single point with independent-particle optics (9 atoms, 8×8×8 k-mesh, 72 bands, k·p interpolation between the k-points, spin-polarised): 2.3 min on 4 vCPUs (Intel Xeon).", "r²SCAN+U single point with independent-particle optics (9 atoms, 8×8×8 k-mesh, 1 k-point for the optics, 26 empty bands, spin-polarised): 2.1 min on 4 vCPUs (Intel Xeon).", "Together these used 29 vCPU-minutes."]}}